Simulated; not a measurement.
{"formula": "NdCuOTe", "space_group": "P4/nmm", "property": "electric field gradients and quadrupole couplings", "method": {"name": "r²SCAN", "program": "our DFT code", "known_error": "In our tests on 74 crystals, 83 quadrupole couplings of various elements lay typically 10% from the measured ones, and within 25% four times in five, though small ones can be far off."}, "notes": ["The gradients are for atoms at rest. Vzz is the tensor's principal value of largest size. A coupling is the size of eQVzz/h, for the isotope's tabulated quadrupole moment Q (Stone, IAEA, INDC(NDS)-0833, 2021).", "Spin–orbit coupling is left out, which can move the gradients at and beside Te. In our tests it moved some heavy elements' by next to nothing, and Bi's in Bi₂Se₃ by over half.", "Any hyperfine field from the 4f moments of Nd is left out.", "The remaining notes are on the crystal's structure and ground state.", "Nd is calculated as trivalent, with its 4f electrons held in the core, so their moment and levels are left out. Its PAW file is pslibrary's, regenerated with an added f projector that was set by agreement with VASP.", "r²SCAN puts Cu's and Ag's filled d levels too high, so such a compound's gap is typically 0.6 to 1.1 eV too narrow, and can close.", "With spin–orbit coupling a gap in r²SCAN is usually too narrow, so it needn't be nearer the real one than the gap without.", "The ground state's values with spin–orbit coupling are our DFT code's without it, plus the changes that VASP finds in r²SCAN, since our DFT code can't add it with our PAW files that hold 4f electrons in the core."], "caution": "The crystal's structure or ground state is in some doubt; see the notes after the results.", "structure": {"origin_choice": 2, "cell": {"a": 4.111, "c": 9.396}, "sites": [["Nd", "2c", 0.25, 0.25, 0.3771], ["Cu", "2a", 0.75, 0.25, 0], ["O", "2b", 0.75, 0.25, 0.5], ["Te", "2c", 0.25, 0.25, 0.8223]], "relaxed_in": "r²SCAN", "starting_structure": "a calculated one from the Materials Project"}, "values": {"sites": {"Nd": {"Vzz_1e21_V_per_m2": null}, "Cu": {"Vzz_1e21_V_per_m2": -0.66, "asymmetry": 0.0, "Vzz_axis": "along c", "isotope": "63Cu", "quadrupole_coupling_size_MHz": 3.5, "highest_NQR_line_MHz": 1.75}, "O": {"Vzz_1e21_V_per_m2": 0.4, "asymmetry": 0.0, "isotope": "17O", "quadrupole_coupling_size_MHz": 0.251, "highest_NQR_line_MHz": 0.075}, "Te": {"Vzz_1e21_V_per_m2": 5.09, "asymmetry": 0.0}}}, "ground_state": {"method": "r²SCAN", "program": "our DFT code", "energy_above_hull_meV_per_atom": 23, "magnetic_order_without_4f_moments": "none"}, "notes_on_the_results": {"notes": ["In 10²¹ V/m², Vzz comes out as +12.3 (asymmetry 0.00) at Nd. That isn't given as a value, since the 4f electrons are frozen as a round shell, which leaves out their own gradient.", "By Löwdin's projections, Cu's d orbitals hold 9.87 electrons, and dxy + dx²−y² − (dxz + dyz)/2 − dz² is 0.00, with z along the axis of Vzz. These counts move charge from anions to cations, so they compare only between sites with like neighbours, and to about 0.03 electron. A positive imbalance makes Vzz more positive, but uneven p orbitals, which aren't counted, often outweigh it.", "The remaining notes are on the crystal's structure and ground state.", "The ground state's band edges weren't searched for again with spin–orbit coupling, so its gap with that may be too wide."]}, "run_times": {"this_property": ["Our DFT code, r²SCAN single point with electric field gradients (8 atoms, 256 k-points): 15 s on 4 vCPUs (AMD EPYC).", "Our DFT code, r²SCAN single point (8 atoms, 256 k-points): 20 s on 4 vCPUs (AMD EPYC).", "Together these used 2.3 vCPU-minutes."]}}